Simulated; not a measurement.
{"formula": "CaAl2Si2", "space_group": "P6_3/mmc", "property": "band gap", "method": {"name": "HSE06, without phonons or spin–orbit coupling", "program": "dft", "known_error": "In our tests HSE06 closed several narrow gaps, of up to 0.3 eV, and an optical one of 0.75 eV. A zero can also be false where the real crystal has a lower symmetry."}, "values": {"band_gap_eV": 0.0}, "measured": ["Measured on CaAl2Si2 (CaAl2Si2 type, P-3m1): band gap 0 eV (a metal, no gap)."], "structure": {"cell": {"a": 4.141, "c": 14.238}, "sites": [["Ca", "2b", 0, 0, 0.25], ["Al", "4f", "1/3", "2/3", 0.065], ["Si", "4f", "1/3", "2/3", 0.6161]], "relaxed_in": "r²SCAN", "starting_structure": "a calculated one from the Alexandria database"}, "ground_state": {"method": "r²SCAN", "program": "dft", "energy_above_hull_meV_per_atom": 35, "band_gap_eV": 0.0, "magnetic_order": "none"}, "notes_on_the_results": {"notes": ["The valence and conduction bands overlap, by at least 0.30 eV.", "The remaining notes are on the crystal's structure and ground state.", "The crystal lies 35 meV per atom above another structure of this formula, a measured one (COD 1529999) in space group P-3m1."]}, "run_times": {"this_property": ["HSE06 single point with band energies (10 atoms, 98 k-points, bands at 4 k-points): 22 s on 16 vCPUs (AMD EPYC)."]}}